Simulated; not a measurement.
{"formula": "Cu2Cr3TiS8", "space_group": "R-3m", "property": "magnetocrystalline anisotropy and orbital moments", "method": {"name": "r²SCAN with spin–orbit coupling, in the projected form, by second variation, summed by tetrahedra, without the spins' canting", "program": "dft", "known_error": "On 20 ferromagnetic metals in our tests, given their measured structures and orders, it had the measured easy direction for 16 and the anisotropy constant within a factor of two for 10, but another order can reverse its sign. r²SCAN has no unique form for spins that can tilt. On 60 random magnets with small cells, in the DFT code but with smearing, older PAW data and coarser k-meshes, the spin–orbit part in its multicollinear form, which we trust less, differed from the projected form's by a median of 21%, and had the other sign for 6."}, "notes": ["The anisotropy is for 0 K, and includes the dipolar energy. We haven't tested the orbital moments against measurements.", "An element's sites are numbered as they come in the structure.", "The remaining notes are on the crystal's structure and ground state.", "Without a U, r²SCAN can turn an insulating sulfide or selenide with moments into a metal, as r²SCAN did GaV₄S₈ in our tests, though most such metals had no gap in HSE06 either.", "r²SCAN can give a metal moments that are too large, or that the real one lacks, and can choose the wrong order."], "values": {"anisotropy_constant_MJ_per_m3": -0.074, "anisotropy_energy_meV_per_magnetic_atom": -0.037, "easy_plane_at_right_angles_to": "c", "direction_is_clear_of_the_k_point_error": true, "field_that_turns_it_out_of_the_plane_T": 0.47, "spin_magnetisation_T": 0.39, "orbital_moments_μB": {"spins along c": {"Cu": 0.009, "Cr": -0.016}, "spins along a": {"Cu": 0.012, "Cr": -0.017}}}, "structure": {"cell": {"a": 7.054, "c": 16.823}, "sites": [["Cu", "6c", 0, 0, 0.3755], ["Cr", "9d", 0.5, 0, 0.5], ["Ti", "3a", 0, 0, 0], ["S", "6c", 0, 0, 0.2418], ["S", "18h", 0.159, 0.841, 0.0864]], "relaxed_in": "r²SCAN", "starting_structure": "a calculated one, made by putting other elements into a structure from the Materials Project or the Crystallography Open Database and relaxing it with the learned potential PET-OMat"}, "ground_state": {"method": "r²SCAN", "program": "dft", "energy_above_hull_meV_per_atom": 2, "magnetic_order": "ferromagnetic"}, "notes_on_the_results": {"notes": ["Spin–orbit coupling is added to the collinear state by second variation. In r²SCAN the spin moments within atomic spheres are Cu −0.11, Cr 2.69, Ti 0.06, S1 −0.09, S2 −0.07 μB.", "The spins lie in the plane at right angles to c. Along c they cost 0.0371 meV per magnetic atom more, so K = −0.074 MJ/m³, to within about 0.001 from the k-points and how they are summed.", "In meV per magnetic atom, the energy along a less that along c is made of −0.0120 from spin–orbit coupling in second variation with smearing, −0.0003 from removing the smearing and −0.0248 from the dipolar fields between the atoms (without a sample's shape). Half the change in each element's spin–orbit energy is Cu −0.0032, Cr −0.0099, Ti −0.0010, S +0.0021. That splits what two elements cause together equally between them, and would add up to the first part if second order were exact.", "Orbital moments are means over a site's atoms, projected on orthogonalised (Löwdin) atomic orbitals, in second variation, and positive where parallel to the atom's spin.", "As a magnet it has no easy axis, and so no magnetic hardness.", "The dipolar part is summed over the spin density of the run without spin–orbit coupling. It leaves out each atom's field on itself, taking an atom to be all the points that lie nearest to it. With touching spheres as the atoms, it would be −0.0237 meV per magnetic atom, in place of −0.0248.", "In its projected form, r²SCAN sees the spin density only along the direction that is being tested, so a tilt of the spins away from that direction has no exchange field. Symmetry lets the spins cant when they lie along some of these directions. The projected form leaves out the energy of that canting, which can exceed the whole anisotropy, and reverse its sign.", "The finest k-mesh has 1,944 points. The directions' energies are summed on it by tetrahedra, which have no smearing but converge more slowly with the k-mesh. The density, the spin and orbital moments and the elements' shares have a Gaussian smearing of 0.1 eV. The PAW data and the cutoff, of 528 eV, are the defaults of the DFT code."]}, "run_times": {"this_property": ["r²SCAN single point (14 atoms, 243 k-points, spin-polarised): 56 s on 4 vCPUs (Intel Xeon).", "NumPy and SciPy, dipolar sum over the spin density: 19 s on 4 vCPUs (Intel Xeon).", "r²SCAN single point with force-theorem magnetic anisotropy, continued from the converged state (14 atoms, 243 k-points, 1,944-point k-mesh for the non-self-consistent bands, spin-polarised): 7.6 min on 4 vCPUs (Intel Xeon).", "Together these used 35 vCPU-minutes."]}}